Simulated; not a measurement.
{"formula": "LaRuZn3", "space_group": "P2_1/m", "property": "Bader charges", "method": {"name": "r²SCAN, with Bader's analysis of the density", "program": "our DFT code", "known_error": "In our tests on over 100 crystals, our DFT code's and VASP's mean charges of an element differed by 0.01 e in the median, and by about 0.3 e at most, in perchlorates, where our DFT code's match a calculation with all the electrons."}, "notes": ["Sites are numbered by element in the order of the structure's list, and are given only where an element's atoms differ by 0.05 e or more.", "A Bader charge is not an oxidation state: in a salt it's usually smaller, and in an alloy it also counts how the atoms share the space.", "Our own script averages the atoms' charges, and gives any maximum of the density on a bond between two like atoms of a non-metal or metalloid to those atoms.", "Electrons between the atoms, as in an electride, count as an atom's unless the density has a maximum there."], "structure": {"cell": {"a": 5.471, "b": 5.227, "c": 6.287, "beta": 94.18}, "sites": [["La", "2e", 0.136, 0.25, 0.2054], ["Ru", "2e", 0.8724, 0.25, 0.6526], ["Zn", "2e", 0.6022, 0.25, 0.9631], ["Zn", "4f", 0.3397, 0.0122, 0.6632]], "relaxed_in": "r²SCAN", "starting_structure": "a calculated one from the Alexandria database"}, "values": {"mean_charges_e": {"La": 1.27, "Ru": -0.85, "Zn": -0.14}, "charges_of_unlike_sites_e": {"Zn1": -0.26, "Zn2": -0.08}, "mean_basin_volumes_Å3": {"La": 21.1, "Ru": 21.2, "Zn": 15.8}}, "ground_state": {"method": "r²SCAN", "program": "our DFT code", "energy_above_hull_meV_per_atom": 85, "magnetic_order": "none"}, "run_times": {"this_property": ["Our DFT code, r²SCAN single point with Bader charges (10 atoms, 504 k-points): 14 s on 16 vCPUs (AMD EPYC)."]}}